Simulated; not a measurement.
{"formula": "Tl2AuCl4", "space_group": "P4/mmm", "property": "electric field gradients and quadrupole couplings", "method": {"name": "r²SCAN+rVV10", "program": "dft", "known_error": "These runs use the DFT code's usual PAW data, as the ground state did."}, "notes": ["The gradients are for atoms at rest. Vzz is the tensor's principal value of largest size. A coupling is the size of eQVzz/h, for the isotope's tabulated quadrupole moment Q (Stone, IAEA, INDC(NDS)-0833, 2021).", "Spin–orbit coupling is left out, which can move the gradients at and beside Tl and Au. In our tests it moved some heavy elements' by next to nothing, and Bi's in Bi₂Se₃ by over half.", "We haven't compared a gradient at Tl with measurement, so the known error doesn't cover it.", "The gradients are those of the magnetic state, whose order, uneven filling of the orbitals or slight distortion can give a site a gradient or an asymmetry that the structure's symmetry forbids. Where it makes a site's atoms differ, the largest is given. An NQR line leaves out the hyperfine field of that order, which would split it.", "The remaining notes are on the crystal's structure and ground state.", "Without a U, the gap in r²SCAN+rVV10 of a compound with moments on an open d shell can be several times too narrow.", "r²SCAN+rVV10 can choose the wrong magnetic order, or give one to a crystal that really has none."], "structure": {"cell": {"a": 7.233, "c": 4.031}, "sites": [["Tl", "2e", 0, 0.5, 0.5], ["Au", "1a", 0, 0, 0], ["Cl", "4j", 0.2379, 0.2379, 0]], "relaxed_in": "r²SCAN+rVV10", "starting_structure": "a calculated one from the Alexandria database"}, "values": {"sites": {"Tl": {"Vzz_1e21_V_per_m2": -2.05, "asymmetry": 0.78}, "Au": {"Vzz_1e21_V_per_m2": 22.2, "asymmetry": 0.0, "Vzz_axis": "along c", "isotope": "197Au", "quadrupole_coupling_size_MHz": 294, "highest_NQR_line_MHz": 147}, "Cl": {"Vzz_1e21_V_per_m2": 15.4, "asymmetry": 0.04, "isotope": "35Cl", "quadrupole_coupling_size_MHz": 30.5, "highest_NQR_line_MHz": 15.3}}}, "ground_state": {"method": "r²SCAN+rVV10", "program": "dft", "energy_above_hull_meV_per_atom": 58, "magnetic_order": "antiferromagnetic"}, "notes_on_the_results": {"notes": ["By Löwdin's projections in the DFT code, Au's d orbitals hold 9.47 electrons, and dxy + dx²−y² − (dxz + dyz)/2 − dz² is −0.35, with z along the axis of Vzz. These counts move charge from anions to cations, so they compare only between sites with like neighbours, and to about 0.03 electron. A positive imbalance makes Vzz more positive, but uneven p orbitals, which aren't counted, often outweigh it.", "The gradient at Au is less sure than the known error says. Those of linear gold(I) were 11 to 38% too small, and those of square-planar gold(III) up to 1.9 mm/s off, most of all where the measured one is near zero."]}, "run_times": {"this_property": ["r²SCAN+rVV10 single point with electric field gradients (14 atoms, 96 k-points, spin-polarised): 66 s on 4 vCPUs (Intel Xeon).", "r²SCAN+rVV10 single point (14 atoms, 96 k-points, spin-polarised): 9 s on 16 vCPUs (AMD EPYC).", "Together these used 6.8 vCPU-minutes."]}}